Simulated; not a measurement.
{"formula": "BaEr2CuO5", "space_group": "Pnma", "property": "orbital make-up of the electronic states", "method": {"name": "r²SCAN+U (U = 3 eV on Cu), with Löwdin's projections of the states", "program": "our DFT code", "known_error": "In our tests on eleven compounds of Cr to Ni, VASP's U, which acts on other orbitals than our DFT code's, gave the d states 1 to 9 points more of the valence edge, in one made the lowest empty state another band's, and moved the d states' centre up by up to 0.4 eV and the anion's p down by up to 0.6 in the five where those were compared, while another choice of orbitals often changes a share by 10 to 60% of itself."}, "notes": ["Our DFT code projects the states on free atoms' orbitals, made orthogonal by Löwdin's method, and our own script averages over energy, so counts and shares are approximate.", "A shell's centre is the mean energy of the middle 80% of its filled states, over all its element's atoms, and its marks are the means around their 10% and 90% points. Its count includes its share of the bonds, so a formally empty shell has one too.", "What a shell has below the lowest energy that is counted, as in the 2s bands of N, O and F, is left out, so its count can be short.", "Energies are from the valence-band top, and states are counted down to −12 eV, or −17 for Ba 5p. A shell may have gaps between its marks, so its centre is a mean and needn't be a level. Weight in a distant band can pull a mark far out, and the centre too.", "The U lowers the filled states of the shell that it acts on and raises the empty ones, so these figures depend on its size.", "The shares of the highest filled and the lowest empty state are means over any states that are degenerate with them. Those within 0.3 eV can differ, since a flatter band nearby can outweigh that state.", "The rest of the states lies in shells that aren't named, such as most elements' outer s, or in no orbital, as between the atoms. Most metals' empty p shells aren't projected on, so their neighbours' counts and shares take in part of that weight.", "The empty d shell of Ba is projected on for the shares, and not for the counts.", "The d shells of Ba and Er are wide enough to take in part of the neighbours' states, so their weight in the filled states can be too high.", "These states are calculated without spin–orbit coupling, which would split Ba 5p.", "The remaining notes are on the crystal's structure and ground state.", "Er is calculated as trivalent, with its 4f electrons held in the core, so their moment and levels are left out. Its PAW file is pslibrary's, regenerated with an added f projector that was set by agreement with VASP.", "In our tests on ten oxides and oxychlorides of divalent Cu, the gap in r²SCAN with a U missed measured ones by 0.4 eV on average, and was from 1.0 too narrow to 0.4 too wide.", "r²SCAN+U can choose the wrong magnetic order, or give one to a crystal that really has none."], "caution": "The crystal's structure or ground state is in some doubt; see the notes after the results.", "values": {"filled_shells": {"Ba 5p": {"electrons_per_atom": 5.9, "centre_eV": -10.93, "lower_mark_eV": -11.2, "upper_mark_eV": -9.8}, "Er 5d": {"electrons_per_atom": 1.3, "centre_eV": -2.75, "lower_mark_eV": -4.9, "upper_mark_eV": -1.1}, "Cu 3d": {"electrons_per_atom": 9.2, "centre_eV": -3.53, "lower_mark_eV": -5.1, "upper_mark_eV": -1.1}, "O 2p": {"electrons_per_atom": 5.1, "centre_eV": -1.98, "lower_mark_eV": -4.1, "upper_mark_eV": -0.5}}, "shares_within_0.3_eV_of_the_valence_band_top_percent": {"O 2p": 76, "Cu 3d": 17, "Er 5d": 3, "Ba 5d": 1, "the rest": 4}, "shares_within_0.3_eV_of_the_conduction_band_bottom_percent": {"Cu 3d": 59, "O 2p": 32, "Er 5d": 3, "the rest": 5}, "shares_of_the_highest_filled_state_percent": {"O 2p": 76, "Cu 3d": 17, "Er 5d": 3, "Ba 5d": 1, "the rest": 3}, "shares_of_the_lowest_empty_state_percent": {"Cu 3d": 60, "O 2p": 29, "Er 5d": 4, "the rest": 6}}, "structure": {"cell": {"a": 12.066, "b": 5.619, "c": 7.076}, "sites": [["Ba", "4c", 0.0956, 0.25, 0.0702], ["Er", "4c", 0.2119, 0.25, 0.6164], ["Er", "4c", 0.426, 0.25, 0.8975], ["Cu", "4c", 0.3399, 0.25, 0.2861], ["O", "4c", 0.3991, 0.25, 0.584], ["O", "8d", 0.0677, -0.0052, 0.6629], ["O", "8d", 0.2275, 0.0031, 0.358]], "relaxed_in": "r²SCAN+U (U = 3 eV on Cu)", "starting_structure": "a measured one from the Crystallography Open Database"}, "ground_state": {"method": "r²SCAN+U", "program": "our DFT code", "energy_above_hull_meV_per_atom": 0, "magnetic_order_without_4f_moments": "antiferromagnetic"}, "notes_on_the_results": {"notes": ["The highest energy at which Ba 5p holds most of the states is −10.55 eV, and the next band begins 4.85 eV above that.", "The remaining notes are on the crystal's structure and ground state.", "The electrons with a U may settle in several states, and this is the lowest that a search found in this cell."]}, "run_times": {"this_property": ["Our DFT code, r²SCAN+U single point with density of states, 2 runs (72 atoms, 3×3×3 k-mesh, 245-point k-mesh for the density of states, spin-polarised): 11 to 12 min each on 16 vCPUs (AMD EPYC).", "Of these, the runs added for the analysis of the shells (methods run: r²SCAN+U) used 3.3 vCPU-hours.", "Of these, the runs added for the analysis of the band edges (methods run: r²SCAN+U) used 3.0 vCPU-hours.", "A calculation may also rest on runs that weren't added for it."]}}